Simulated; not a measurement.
{"formula": "NiRhP", "space_group": "P4/nmm", "property": "dilute substitutional solute", "of": {"solute": "Cu"}, "method": {"name": "r²SCAN supercell, relaxed in a fixed cell and corrected for its strain", "program": "dft", "known_error": "In pure non-magnetic metals, plain r²SCAN missed 22 measured heats of solution by 0.13 eV on average and up to 0.5, 32 changes of volume by 0.6 Å³ and up to 3.8, with transition metals' the worst, and 18 bindings with a vacancy by 0.07 eV and up to 0.2, and all three heats at saturation were 0.3 to 0.7 eV too high; no compound was checked."}, "notes": ["One atom of Cu took the place of one of Rh or Ni or P in a supercell of 60 atoms that repeats every 9.7 Å, and the atoms were relaxed in the fixed cell. Each of three unlike sites was calculated."], "values": {"replaces": "Rh", "heat_of_solution_from_its_element_eV": 0.44, "chemical_potential_of_the_replaced_atom_for_that_heat_from_its_element_eV": -1.05, "heat_of_solution_at_saturation_eV": 0.44, "change_of_volume_Å3_per_solute_atom": 0.9}, "structure": {"origin_choice": 2, "cell": {"a": 3.491, "c": 5.833}, "sites": [["Ni", "2a", 0.75, 0.25, 0], ["Rh", "2c", 0.25, 0.25, 0.3682], ["P", "2c", 0.25, 0.25, 0.753]], "relaxed_in": "r²SCAN", "starting_structure": "a calculated one from the Materials Project"}, "ground_state": {"method": "r²SCAN", "program": "dft", "energy_above_hull_meV_per_atom": 0, "magnetic_order": "none"}, "notes_on_the_results": {"notes": ["Its heat of solution on Rh is 0.44 eV, counted from fcc Cu (space group Fm-3m). That is for the growth of the host that favours the solute most, with a chemical potential, counted from the element at 0 K, of −1.05 eV for Rh, in equilibrium with solid Ni₂P from Alexandria and solid RhP₂ from the Materials Project. The heat would be 0.46 eV on Ni and 1.32 eV on P, in the growth that favours each. So those differences needn't be site preferences. The Cu prefers the site of Rh to that of Ni by 0.07 eV where the host is grown poorest in Rh, and the site of Ni to that of Rh by 0.08 eV where it is poorest in Ni or P. None of the compounds of Cu that were calculated would form first in that growth, so the heat at saturation is the same. The higher the heat at saturation, the less dissolves.", "With the Cu on Rh, relaxing moves the nearest atoms: 5 P by 0.06 Å outwards on average. The Cu ends 0.04 Å off the site, and as nearest neighbours has 5 P at 2.30 to 2.62 Å and 4 Ni at 2.69 Å. By the cell's stress and the host's bulk modulus, each atom of Cu would swell the crystal by 0.9 Å³, or 8% of a mean atom's volume. The Cu has next to no moment.", "On Ni the Cu would change the volume by +2.0 Å³, and has 4 P at 2.34 Å, 4 Ni at 2.45 Å and 4 Rh at 2.75 Å. On P it would change the volume by +2.0 Å³, and has 4 Ni at 2.38 Å and 5 Rh at 2.40 to 2.62 Å.", "No site between the atoms was calculated. Each cell was relaxed again after the Cu had been pushed 0.3 Å off its place, so that no symmetry could hold it. That gained no more than 0.02 eV. A lower form may still have been missed. Zero-point motion and the entropy of vibrations are left out."]}, "run_times": {"this_property": ["Choice of a supercell: 3 s on 16 vCPUs (AMD EPYC).", "r²SCAN single point, 3 runs (6 atoms, 1,920 k-points): 15 to 18 s each on 4 vCPUs (AMD EPYC), summing to 49 s.", "r²SCAN single point, 6 runs (60 atoms): from 47 s (3×3×3 k-mesh, spin-polarised) to 1.7 min (192 k-points) on 16 vCPUs (AMD EPYC), summing to 7.1 min.", "r²SCAN relaxation in a fixed cell, 9 runs (60 atoms, 3×3×3 k-mesh): from 32 s (4 steps) to 83 s (5 steps) on 16 vCPUs (AMD EPYC), summing to 7.4 min.", "Together these used 3.9 vCPU-hours.", "Its runs, timed or not, include those on the perfect crystal, but not any shared ones behind its elements' energies and its competing phases."]}}